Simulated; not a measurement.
{"step": "Ir(C2H4)2(Cp)* → Ir(C2H4)2* + (Cp)*", "covered_by": "(Cp)*, 2 in the cell, or 1.2 a nm²", "abbreviations": {"Cp": "cyclopentadienyl, C5H5"}, "face": "Ir(111)", "about": "Part of a network of reactions for the thermal atomic layer deposition of Ir on itself. The slab was cut from the crystal at rev-vdW-DF2's lattice (a = 3.859 Å), and is 11.1 Å thick, with its lowest 67% of atoms held. In rev-vdW-DF2's tests of this slab with Cl, CO and an adatom, a finer k-mesh than the energies' moved an energy of adsorption by up to 0.02 eV (1.0%), a wider cell (where the site was the same) by 0.05 eV (2.3%), and more held layers by 0.06 eV (2.9%), where the percentages are of those energies' mean size.", "method": "Plane-wave PAW DFT in our DFT code. rev-vdW-DF2 made the structures and vibrations, from starts that learned potentials proposed, and r²SCAN+rVV10, optB88-vdW and RPBE are single points on those structures. optB88-vdW is close kin to rev-vdW-DF2, so their agreement shows little. RPBE has no dispersion, so it binds large fragments too weakly, to the slab and to each other. A star marks what is adsorbed. Energies are electronic, with no zero-point energy unless they say so. PET-MAD ran with D3 dispersion. The slab is Ir150, with its lowest 100 atoms held, in a cell of 1.61 nm² by 32.5 Å, with a dipole correction. Its k-mesh is 2×2 shifted for structures and 3×3 shifted for energies, which are extrapolated from a Gaussian smearing of 0.2 eV. Each energy had a search for lower electronic states. rev-vdW-DF2's also tested for a magnet, and the other methods have spin only where it found one. In a bond or a structure the slab's atoms are marked (s) and the layer's (l), and z is from the slab's highest atom under the layer alone. Atoms count as bonded within 1.22 times the sum of their covalent radii plus 0.1 Å, and hollows of different stacking aren't told apart. Wavenumbers are with the slab held still, so by the reduced mass the stretch of a bond to one of its atoms is too low, by up to about half where that atom is much the lighter. The layer is held still too, so the stretch of a heavy atom's bond to one of its light atoms can be several times too low. The layer's copies are spectators, and whatever the equation names is added to them. Every structure has that same count, which stay whole on the slab but are arranged anew, and its energy is taken against the layer alone, as its own search arranged it, which needn't be the lowest way. What is added can squeeze the spectators into the rest of a small cell, which can cost more than on a wide face at this coverage. Only a metal atom that is added, bare or in a complex, may bond to spectators, and not if one of its ligands is their like. Any other bond to one counts as another species, and so as another step. Whether such a layer would form, or last at a process's temperature, isn't tested here. Each reactant and product is at its lowest found, in a cell of its own with the whole layer. But Ir(C2H4)2(Cp)* was sought by landing the free molecule, so a lower form may lie behind a barrier. A path may pass through such a form, and the values still count from the given one.", "the_layer_alone_in_rev-vdW-DF2": {"copies_by_their_bonds": {"C to 1 Ir (×5)": 2}}, "search": "The learned potential PET-MAD began 32 scans, tried tops in 208 further arrangements of the spectators, and refined the lowest. DFT tried 4 of its lowest paths, and a lower one may exist. Moves between sites, of the spectators too, are taken to be faster than the step.", "known_errors": ["Against 15 barriers of small molecules on Ru, Rh, Ir and NiAl, derived from measurements (three are those of functionals that match molecular beams, one of them RPBE), the mean absolute error was 0.41 eV (46% of the mean size) in rev-vdW-DF2, 0.50 (55%) in r²SCAN+rVV10, 0.35 (39%) in optB88-vdW and 0.16 (18%) in RPBE. On average rev-vdW-DF2 put the 7 from the gas 0.56 eV (77%) too low, the 5 splittings on the surface 0.29 eV (31%) too low and the 3 recombinations 0.28 eV (22%) too high. In rev-vdW-DF2, 29 differences between them of over 0.2 eV (0.87 on average) were 58% off, and 86% had the right sign. So rev-vdW-DF2 missed our pass mark (0.2 eV and 25%, with differences under 50% off and 85% right in sign). RPBE met it. Trends between faces are barely tested. No measured case had a halogen, a precursor or a large ligand, or was on Mo or a silicide.", "In all 26 whole reactions that were checked against tabulated enthalpies (of metal halides, carbonyls and RuO₄), all four methods put the way from the gaseous precursor to the film too far uphill, by a mean 1.6 to 1.9 eV a molecule (47% to 57% of the mean size). Their spread doesn't show this error, and how it's shared among the steps is unknown.", "That check is of clean faces. Among spectators only two values were checked, water's binding among O on Ru and CO's barrier to burning among O on Rh (with 0.44 of a layer, against the measured 0.5), and the mean absolute error was 0.18 eV (20% of the mean size) in rev-vdW-DF2, 0.33 (37%) in r²SCAN+rVV10, 0.18 (21%) in optB88-vdW and 0.27 (30%) in RPBE. These are too few for a pass.", "A lower arrangement may exist. A fragment that is no step's reactant has seldom had such a start.", "Of 161 random states and tops on covered faces, a search twice as long from another seed found one lower by over 0.1 eV for 29 (18%), by 1.12 eV at most, and only a higher one for 25. It found one for 1 of the 2 that had none.", "In 14 random cases with no spin in the narrower cells, VASP's r²SCAN+rVV10 gave the saddles' heights over their two ends within 0.008 eV of this program's on average (1.0% of their mean size), and 0.04 eV at worst."], "outcome": "The top is a saddle that was converged on DFT's forces, with a negative curvature along its mode. DFT relaxations from its two sides gave the structures before and after it. Those could stop at 0.05 eV/Å, so either may be a shelf and no true minimum. It's the highest point of a path of several stages, not all of which DFT followed. The reactants are still whole on both sides of this saddle, so it only changes how they're bound. ", "top_above_the_reactants_eV": {"covered": {"r²SCAN+rVV10": 0.88, "optB88-vdW": 1.08, "RPBE": 1.63}}, "top_above_the_free_molecule_eV": {"covered": {"r²SCAN+rVV10": -0.19, "optB88-vdW": 0.05, "RPBE": 2.05, "signs": "differ"}}, "rates": {"about": "By transition-state theory, at kT/h over the highest in free energy of the top and the two sides, with no tunnelling, diffusion or count of equivalent paths. Where two fragments meet, a constant is per site, and is to be multiplied by both coverages. The adsorbate's atoms vibrate harmonically on a rigid slab, with imaginary modes and those under 50 cm⁻¹ raised to that, which understates the entropy of what is loosely bound. They leave out the layer's own vibrations and the entropy of its arrangements. The products apart have no energy here, so no rise to them is counted.", "°C": [200, 300, 400], "forward": {"rev-vdW-DF2_zero_point_change_to_the_top_eV": -0.13, "rev-vdW-DF2_prefactor_over_the_top_at_300_°C_per_s": "5.7e+11", "log10_rate_constant_per_s": {"rev-vdW-DF2": [3.0, 4.5, 5.6], "r²SCAN+rVV10": [3.8, 5.2, 6.2], "optB88-vdW": [1.6, 3.4, 4.7], "RPBE": [-4.2, -1.4, 0.6], "range": [8.0, 6.6, 5.6], "range_without_RPBE": [2.2, 1.8, 1.5]}}, "from_the_gas": {"about": "Of an ideal gas that is trapped at every collision, and then either leaves or takes this step, on 15 sites a nm². It assumes a free way to where the path begins, which may be a ready hole in the layer, so the real chance may be orders of magnitude lower.", "collisions_per_site_and_s_at_10_Pa": [4600.0, 4100.0, 3800.0], "log10_chance_per_collision_if_the_way_in_is_free": {"rev-vdW-DF2": [-6.2, -6.0, -5.9], "r²SCAN+rVV10": [-2.9, -3.3, -3.6], "optB88-vdW": [-5.4, -5.4, -5.4], "RPBE": [-26.8, -23.1, -20.4], "range": [23.9, 19.8, 16.8], "range_without_RPBE": [3.3, 2.7, 2.3]}}}, "in_rev-vdW-DF2": {"apart": {"Ir(C2H4)2(Cp)*": "no bond to the slab"}, "along_the_path": {"before": {"eV_against_the_top_on_the_structures_mesh": -0.8, "parting_Ir1–C18_Å": 2.17, "bonded": "C to 1 Ir (×2)"}, "top": {"eV_against_the_top_on_the_structures_mesh": 0.0, "parting_Ir1–C18_Å": 3.02, "bonded": "C to 1 Ir (×3)"}, "after": {"eV_against_the_top_on_the_structures_mesh": -0.37, "parting_Ir1–C18_Å": 3.53, "bonded": "Ir to 2 Ir; C to 1 Ir (×3)"}}, "at_the_top": {"bonds_to_the_slab_Å": {"C14–Ir(s)": [2.18], "C20–Ir(s)": [2.2], "C22–Ir(s)": [2.1]}, "own_bonds_Å": {"Ir1–C2": 2.1, "Ir1–C5": 2.15, "C2–C5": 1.42, "Ir1–C8": 2.12, "Ir1–C11": 2.11, "C8–C11": 1.42, "C14–C16": 1.47, "C16–C18": 1.37, "Ir1–C20": 2.23, "C18–C20": 1.47, "Ir1–C22": 2.37, "C14–C22": 1.51, "C20–C22": 1.51, "Ir1–H23": 1.84, "C22–H23": 1.22}, "bader_charge_e": -0.07, "bader_charges_e": {"Ir1": 0.47, "C2": -0.07, "C5": -0.1, "C8": -0.09, "C11": -0.08, "C14": -0.08, "C16": -0.03, "C18": -0.05, "C20": -0.27, "C22": -0.15}, "work_function_eV": {"the_layer_alone": 4.5, "with_it": 3.9}, "wavenumbers_cm-1": "62i 33 51 66 87 93 120 135 153 182 211 229 232 330 380 413 446 499 506 531 581 693 701 729 744 752 772 785 799 809 860 879 886 890 898 939 958 965 982 996 1002 1045 1071 1175 1178 1182 1188 1192 1245 1308 1344 1419 1423 1457 1474 1481 1922 2681 2986 2992 3004 3006 3030 3057 3062 3084 3088 3104 3122", "to_the_nearest_spectators_Å": ["H6–H(l) 2.07", "H13–H(l) 2.40"]}}, "notes": ["Ir(C2H4)2(Cp)* is bound differently on the clean face (C to 1 Ir), so the two faces' values are of unlike states.", "The clean face's top is no saddle.", "In RPBE the reactant lies above the free molecule at this structure, so barriers and rates from that state mean little there."], "doubts": ["The barrier to getting through the layer from the gas has no estimate here, and may be what limits this step."], "run_times": ["a search for a fragment's layers with the learned potential PET-MAD (230 atoms): 4,885 s on 16 vCPUs (AMD EPYC).", "anneals by molecular dynamics, and relaxations with a learned potential, and not DFT (170 atoms): 148 s on one shared H100.", "relaxations with a learned potential, and not DFT (170 atoms): 1 s on one shared H100.", "rev-vdW-DF2 relaxation of a slab in our DFT code, 4 runs (170 atoms): 290 to 382 s each on 16 vCPUs (AMD EPYC).", "a run of our DFT code that needed more memory, 3 runs (170 to 193 atoms): 323 to 1,014 s each on 16 vCPUs (AMD EPYC, Intel Xeon).", "rev-vdW-DF2 single point on a slab in our DFT code, with a search for lower electronic states, 3 runs (170 to 193 atoms): 1,182 to 1,581 s each on 32 vCPUs (AMD EPYC, Intel Xeon).", "a search for a fragment's poses with the learned potential PET-MAD (173 atoms): 1,392 s on 16 vCPUs (AMD EPYC).", "a search for a step's saddles with the learned potential PET-MAD, 2 runs (173 to 193 atoms): 3,758 to 9,433 s each on 16 vCPUs (AMD EPYC, Intel Xeon).", "a search for a fragment's poses among spectators with the learned potential PET-MAD (193 atoms): 829 s on 16 vCPUs (AMD EPYC).", "rev-vdW-DF2 search for a saddle and its ends in our DFT code, with the learned potential PET-MAD choosing the steps, 2 runs (193 atoms): 20,012 to 24,771 s each on 16 vCPUs (AMD EPYC, Intel Xeon).", "r²SCAN+rVV10 single point on a slab in our DFT code, with a search for lower electronic states, 2 runs (170 to 193 atoms): 931 to 1,020 s each on 16 vCPUs (AMD EPYC, Intel Xeon).", "optB88-vdW single point on a slab in our DFT code, with a search for lower electronic states, 2 runs (170 to 193 atoms): 463 to 961 s each on 16 vCPUs (Intel Xeon).", "RPBE single point on a slab in our DFT code, with a search for lower electronic states, 2 runs (170 to 193 atoms): 329 to 331 s each on 16 vCPUs (AMD EPYC, Intel Xeon).", "rev-vdW-DF2 single point on a slab in our DFT code, with a search for lower electronic states (170 atoms): 153 s on 16 vCPUs (AMD EPYC).", "rev-vdW-DF2 relaxation of a held top in our DFT code, with the learned potential PET-MAD choosing the steps (193 atoms): 1,215 s on 16 vCPUs (Intel Xeon).", "rev-vdW-DF2 force constants of an adsorbate by finite differences in our DFT code, 4 runs (193 atoms): 2,448 to 3,242 s each on 16 vCPUs (Intel Xeon)."]}